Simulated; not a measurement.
{"formula": "Mn2RhCu", "space_group": "Pmm2", "property": "relaxed structure and formation energy", "method": {"name": "r²SCAN", "program": "dft", "known_error": "On magnetic metals in our tests, it missed measured formation enthalpies by 0.08 eV per atom and volumes by 2% on average. Its competing phases and elements may have used any of our builds. Put on one zero, their energies agreed within 0.13 meV per atom in nine of ten, but about one magnetic run in fifty ended in another state."}, "notes": ["A learned potential took the relaxation's first steps, and DFT finished it. No distortion of lower symmetry was looked for, except any that an order of spins or orbitals brings, so the crystal may be unstable against one.", "The hull is built from a list of measured and predicted phases of these elements, in the same method. Most of those were relaxed by a learned potential and then loosely by DFT, which in a few left the potential's cell as it was.", "In our tests the cohesive energies of 22 transition metals missed by 0.4 eV per atom on average, and a compound carries its elements' errors in proportion.", "The states at the Fermi level are averaged over about 0.1 eV.", "A label such as Mn1 counts that element's sites, in the structure's order.", "The formation energy is relative to antiferromagnetic δ-Mn (lower in r²SCAN than its usual form), fcc Rh and fcc Cu.", "r²SCAN can give a metal moments that are too large, or that the real one lacks, and can choose the wrong order.", "r²SCAN's large moments on Mn made several metals' volumes over 5% too large in our tests."], "caution": "Some of these results are doubtful; see the notes after them.", "values": {"formation_energy_eV_per_atom": -0.213, "energy_above_hull_meV_per_atom": 119, "cohesive_energy_eV_per_atom": 4.16, "band_gap_eV": 0.0, "states_at_fermi_level_per_eV_per_atom": 0.4, "unenhanced_sommerfeld_coefficient_mJ_per_K2_per_mol_of_atoms": 0.93, "density_g_per_cm3": 8.51, "volume_Å3_per_atom": 13.48, "magnetic_order": "ferrimagnetic", "kind_of_order_is_decided_in_this_method": true, "net_moment_μB_per_formula_unit": 0.02, "dimensions_of_bonding": 3, "is_polar": true, "nearest_neighbours_Å": {"Mn–Rh": 2.58, "Mn–Cu": 2.59}, "neighbours": {"Mn1": "2 Rh at 2.58 and 2.75 Å, 4 Cu at 2.59 Å and 6 Mn (4 at 2.69 and 2 at 2.90 Å) [cuboctahedron]", "Mn2": "4 Rh at 2.62 Å, 2 Cu at 2.65 and 2.67 Å and 6 Mn (4 at 2.69 and 2 at 2.90 Å) [cuboctahedron]", "Rh": "6 Mn (1 at 2.58, 4 at 2.62 and 1 at 2.75 Å), 4 Cu at 2.63 Å and 2 Rh at 2.90 Å [cuboctahedron]", "Cu": "6 Mn (4 at 2.59, 1 at 2.65 and 1 at 2.67 Å), 4 Rh at 2.63 Å and 2 Cu at 2.90 Å [cuboctahedron]"}, "lowest_mixture_of_other_formulas": [{"formula": "Mn2Rh", "space_group": "Cmcm", "share_of_atoms": 0.75, "formation_energy_eV_per_atom": -0.39, "structure_is_from": "Alexandria"}, {"formula": "Cu", "share_of_atoms": 0.25}], "energy_above_that_mixture_meV_per_atom": 80}, "structure": {"cell": {"a": 2.896, "b": 3.494, "c": 5.329}, "sites": [["Mn", "1a", 0, 0, 0], ["Mn", "1d", 0.5, 0.5, 0.2695], ["Rh", "1a", 0, 0, 0.5163], ["Cu", "1d", 0.5, 0.5, 0.7676]], "relaxed_in": "r²SCAN", "before_relaxation": {"source": "a calculated one from the Alexandria database", "space_group": "Pmm2", "cell": {"a": 2.9, "b": 3.42, "c": 5.364}, "sites": [["Mn", "1a", 0, 0, 0], ["Mn", "1d", 0.5, 0.5, 0.2511], ["Rh", "1a", 0, 0, 0.5065], ["Cu", "1d", 0.5, 0.5, 0.7624]]}}, "notes_on_the_results": {"notes": ["The crystal lies 119 meV per atom above another structure of this formula, one from our own calculations in space group I4/mmm. That structure has a formation energy of −0.331 eV per atom and 13.3 Å³ per atom, and is listed with 4 atoms in its primitive cell. On its own mesh of k-points, that structure's gap is zero in r²SCAN.", "Its opposed Mn moments are equal, as in an antiferromagnet, and it counts as ferrimagnetic only because no symmetry relates their sites."]}, "run_times": {"relaxation_and_ground_state": ["The learned potential PET-OMat, first guess at the structure, which DFT may not use (4 atoms): 9 s on 4 vCPUs (Intel Xeon).", "r²SCAN single point, 17 runs (spin-polarised): from 12 s (4 atoms, 180 k-points) to 32 s (4 atoms, 960 k-points, light settings) on 4 vCPUs (Intel Xeon), summing to 6.8 min.", "r²SCAN single point, 13 runs (spin-polarised, light settings): from 9 s (8 atoms, 396 k-points) to 35 s (16 atoms, 192 k-points) on 16 vCPUs, summing to 4.2 min.", "r²SCAN relaxation, 8 runs (spin-polarised): from 8 s (4 atoms, 630 k-points, 7 steps) to 95 s (16 atoms, 180 k-points, 7 steps) on 16 vCPUs, summing to 3.9 min.", "r²SCAN single point with band energies (4 atoms, 3,744 k-points, bands at 625 k-points, spin-polarised): 17 s on 16 vCPUs (AMD EPYC).", "Together these used 2.7 vCPU-hours."]}}